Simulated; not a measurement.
{"formula": "CoB", "space_group": "Pnma", "property": "relaxed structure and ground state", "method": {"name": "BLYP", "program": "dft", "in_general": "The crystal is relaxed with density functional theory in a plane-wave PAW code, using BLYP, a GGA functional, with spin. DFT starts from a learned potential's guess (PET-MAD or PET-OMat) where that lies near the starting structure, and from the starting structure too where the guess goes far. A few collinear magnetic orders are tried wherever a moment survives, and the relaxation keeps the starting symmetry unless such an order lowers it. All this is at 0 K, for perfectly ordered crystals, without zero-point energy, spin–orbit coupling, a Hubbard U or long-range dispersion forces."}, "values": {"volume_Å3_per_atom": 8.05, "density_g_per_cm3": 7.2, "formation_energy_eV_per_atom": -0.241, "band_gap_eV": 0.0, "magnetic_order": "none"}, "structure": {"cell": {"a": 5.311, "b": 3.08, "c": 3.934}, "sites": [["Co", "4c", 0.1768, 0.25, 0.1234], ["B", "4c", 0.03, 0.25, 0.6197]], "relaxed_in": "BLYP", "starting_structure": "a measured one from the Crystallography Open Database", "before_relaxation": {"space_group": "Pnma", "cell": {"a": 5.243, "b": 3.037, "c": 3.948}, "sites": [["Co", "4c", 0.18, 0.25, 0.125], ["B", "4c", 0.037, 0.25, 0.64]]}}, "measured": ["Measured at an unlisted temperature: a = 5.243 Å, b = 3.037 Å and c = 3.948 Å (Wyckoff, Crystal Structures, volume 1, 1963; COD 9008945). The relaxed volume is 2.4% larger. In the measured cell, the relaxed fractional coordinates put every atom within 0.09 Å of its measured place. One B atom's 2 nearest B in the measured crystal lie at a mean of 1.92 Å, and in the relaxed one the same atoms lie at a mean of 1.83 Å. Either the calculation or the measurement may be at fault, since published coordinates are often much less sure than the cell."], "notes_on_the_results": {"notes": ["Relaxed CoB: space group Pnma, 8 atoms in the primitive cell, 8.05 Å³ per atom, 7.20 g/cm³", "Neighbours: Co has 7 B at 2.10 to 2.19 Å and 6 Co at 2.62 Å. B has 2 B at 1.83 Å (114° apart) and 7 Co at 2.10 to 2.19 Å.", "Formation energy: −0.241 eV per atom, from ferromagnetic hcp Co (space group P6_3/mmc) and α-rhombohedral B (space group R-3m).", "Magnetism: no moments. No lower state came from starting with parallel or opposed spins.", "Band gap (BLYP): none, as the valence and conduction bands overlap, by at least 0.18 eV. The density of states at the Fermi level, averaged over about 0.1 eV, is 0.23 per eV per atom."]}, "run_times": {"this_calculation": ["BLYP single point, 10 runs: from 5 s (8 atoms, 160 k-points, spin-polarised) to 14 s (16 atoms, 240 k-points, spin-polarised, light settings) on 4 vCPUs (AMD EPYC), summing to 1.7 min.", "BLYP relaxation (8 atoms, 600 k-points, 8 steps): 15 s on 4 vCPUs (AMD EPYC).", "BLYP single point with band energies, 3 runs (8 atoms, 630 k-points): from 5 s (bands at 17 k-points) to 12 s (bands at 540 k-points) on 4 vCPUs (AMD EPYC), summing to 22 s.", "BLYP single point with band energies (8 atoms, 630 k-points, bands at 1,738 k-points): 11 s on 16 vCPUs (AMD EPYC).", "Together these used 12 vCPU-minutes."]}}